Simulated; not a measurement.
{"formula": "Ba2YCu3O7", "space_group": "Pmmm", "property": "Raman spectrum", "method": {"name": "harmonic modes at Γ, from force constants by displacements in r²SCAN", "program": "The DFT code, with our own scripts for the modes and their symmetries", "known_error": "In our tests on 8 metals, half of 23 measured Raman lines were met within 2.1%, but three were 13 to 15% off."}, "notes": ["Only a few kinds of bond are examined in naming a mode's motion, so it may also stretch others.", "The lines' areas aren't calculated.", "Scattering by magnons is left out.", "The k-points can move a metal's low modes far: in our tests a denser mesh raised one by half in one metal, and made a large imaginary one real in another.", "The remaining notes are on the crystal's structure and ground state.", "Without a U, r²SCAN can turn an insulating oxide or halide with moments into a metal.", "r²SCAN can give a metal moments that are too large, or that the real one lacks, and can choose the wrong order."], "caution": "Some of these results are doubtful; see the notes after them.", "values": {"lines_allowed_by_symmetry": 15, "strongest_line_cm-1": null, "strongest_line_percent_of_area": null, "strongest_line_efficiency_1e-9_per_cm_per_sr": null, "total_efficiency_1e-9_per_cm_per_sr": null, "lines": [{"frequency_cm-1": 63, "symmetry": "B2g", "kinetic_energy_and_motion": "Ba 82%"}, {"frequency_cm-1": 79, "symmetry": "B3g", "kinetic_energy_and_motion": "Ba 85%"}, {"frequency_cm-1": 118, "symmetry": "Ag", "kinetic_energy_and_motion": "Ba 77%, Cu 23%"}, {"frequency_cm-1": 137, "symmetry": "B3g", "kinetic_energy_and_motion": "Cu 65%, O 22%"}, {"frequency_cm-1": 139, "symmetry": "B2g", "kinetic_energy_and_motion": "Cu 67%, O 22%"}, {"frequency_cm-1": 144, "symmetry": "Ag", "kinetic_energy_and_motion": "Cu 76%, Ba 23%"}, {"frequency_cm-1": 216, "symmetry": "B2g", "kinetic_energy_and_motion": "O 93%"}, {"frequency_cm-1": 307, "symmetry": "B3g", "kinetic_energy_and_motion": "O 98%"}, {"frequency_cm-1": 342, "symmetry": "Ag", "kinetic_energy_and_motion": "O 100%"}, {"frequency_cm-1": 365, "symmetry": "B3g", "kinetic_energy_and_motion": "O 85%"}, {"frequency_cm-1": 381, "symmetry": "B2g", "kinetic_energy_and_motion": "O 88%"}, {"frequency_cm-1": 415, "symmetry": "Ag", "kinetic_energy_and_motion": "O 99%"}, {"frequency_cm-1": 486, "symmetry": "Ag", "kinetic_energy_and_motion": "O 99%; stretches Cu–O"}, {"frequency_cm-1": 532, "symmetry": "B3g", "kinetic_energy_and_motion": "O 90%; stretches Cu–O"}, {"frequency_cm-1": 569, "symmetry": "B2g", "kinetic_energy_and_motion": "O 87%; stretches Cu–O"}], "optical_modes_by_where_symmetry_allows_them": {"Raman": "5Ag + 5B2g + 5B3g", "infrared": "7B1u + 7B2u + 7B3u"}}, "structure": {"cell": {"a": 3.82, "b": 3.868, "c": 11.638}, "sites": [["Ba", "2q", 0, 0, 0.318], ["Y", "1a", 0, 0, 0], ["Cu", "1h", 0.5, 0.5, 0.5], ["Cu", "2t", 0.5, 0.5, 0.1455], ["O", "1d", 0.5, 0, 0.5], ["O", "2r", 0, 0.5, 0.1222], ["O", "2s", 0.5, 0, 0.1223], ["O", "2t", 0.5, 0.5, 0.3411]], "relaxed_in": "r²SCAN", "starting_structure": "a measured one from the Crystallography Open Database"}, "ground_state": {"method": "r²SCAN", "program": "dft", "energy_above_hull_meV_per_atom": 9, "magnetic_order": "antiferromagnetic"}, "notes_on_the_results": {"notes": ["In r²SCAN the crystal has no gap, so any laser would be in resonance.", "A separate calculation of its harmonic spectrum, by frozen waves, found no imaginary mode at its own wavevectors."]}, "run_times": {"this_property": ["r²SCAN finite-difference Γ-point phonons with their ground state (26 atoms, 243 k-points, spin-polarised): 73 min on 16 vCPUs (AMD EPYC)."]}}